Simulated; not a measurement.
{"formula": "C28H24N2O2S", "space_group": "C2", "property": "Bader charges", "method": {"name": "r²SCAN+rVV10, with Bader's analysis of the density", "program": "our DFT code", "known_error": "In our tests on over 100 crystals, our DFT code's and VASP's mean charges of an element differed by 0.01 e in the median, and by about 0.3 e at most, in perchlorates, where our DFT code's match a calculation with all the electrons."}, "notes": ["Sites are numbered by element in the order of the structure's list, and are given only where an element's atoms differ by 0.05 e or more.", "A Bader charge is not an oxidation state: in a salt it's usually smaller, and in an alloy it also counts how the atoms share the space.", "Our own script averages the atoms' charges, and gives any maximum of the density on a bond between two like atoms of a non-metal or metalloid to those atoms.", "The remaining notes are on the crystal's structure and ground state.", "In a crystal of molecules, the gap in r²SCAN+rVV10 was typically 35 to 45% narrower than by G₀W₀ in our tests."], "values": {"mean_charges_e": {"C": 0.12, "H": 0.07, "O": -1.23, "N": -1.31, "S": 0.05}, "charges_of_unlike_sites_e": {"C1": 1.51, "C2": -0.14, "C3": 0.32, "C4": -0.03, "C5": 0.33, "C6": -0.04, "C7": -0.02, "C8": -0.04, "C9": -0.03, "C10": -0.03, "C11": -0.04, "C12": -0.03, "C13": -0.04, "C14": -0.04, "H1": 0.05, "H2": 0.07, "H3": 0.06, "H4": 0.11, "H5": 0.08, "H6": 0.04, "H7": 0.05, "H8": 0.09, "H9": 0.08, "H10": 0.06, "H11": 0.07, "H12": 0.06}, "mean_basin_volumes_Å3": {"C": 10.6, "H": 6.4, "O": 18.5, "N": 11.0, "S": 25.5}}, "structure": {"cell": {"a": 17.782, "b": 5.278, "c": 13.666, "beta": 122.9}, "sites": [["C", "4c", 0.0387, 0, 0.1729], ["C", "4c", 0.036, 0.1417, 0.9327], ["C", "4c", 0.068, 0.7253, 0.3351], ["C", "4c", 0.0719, 0.7489, 0.4394], ["C", "4c", 0.0776, 0.927, 0.7858], ["C", "4c", 0.1011, 0.1335, 0.7444], ["C", "4c", 0.1135, 0.5296, 0.3205], ["C", "4c", 0.1206, 0.575, 0.5285], ["C", "4c", 0.1413, 0.7464, 0.8561], ["C", "4c", 0.1623, 0.357, 0.4103], ["C", "4c", 0.1659, 0.3782, 0.5142], ["C", "4c", 0.1893, 0.1577, 0.775], ["C", "4c", 0.2288, 0.7694, 0.8846], ["C", "4c", 0.2529, 0.9754, 0.844], ["H", "4c", 0.037, 0.9031, 0.4504], ["H", "4c", 0.0508, 0.2743, 0.6903], ["H", "4c", 0.076, 0.2508, 0.9095], ["H", "4c", 0.0812, 0.004, 0.9986], ["H", "4c", 0.1102, 0.5113, 0.2394], ["H", "4c", 0.1221, 0.589, 0.8888], ["H", "4c", 0.1233, 0.5971, 0.6093], ["H", "4c", 0.1966, 0.203, 0.3978], ["H", "4c", 0.1789, 0.4941, 0.1341], ["H", "4c", 0.2043, 0.2418, 0.5831], ["H", "4c", 0.2096, 0.3198, 0.7461], ["H", "4c", 0.2228, 0.1252, 0.0618], ["O", "4c", 0.1138, 0.9753, 0.1921], ["N", "4c", 0.0123, 0.8958, 0.2418], ["S", "2a", 0, 0.3595, 0]], "relaxed_in": "r²SCAN+rVV10", "starting_structure": "a measured one from the Crystallography Open Database"}, "ground_state": {"method": "r²SCAN+rVV10", "program": "our DFT code", "energy_above_hull_meV_per_atom": 192, "magnetic_order": "none"}, "notes_on_the_results": {"notes": ["The remaining notes are on the crystal's structure and ground state.", "Its volume ends 8% smaller than in the measured structure from which it began. The calculation leaves out thermal and zero-point expansion."]}, "run_times": {"this_property": ["Our DFT code, r²SCAN+rVV10 single point with Bader charges (57 atoms, 108 k-points): 52 s on 16 vCPUs (AMD EPYC)."]}}